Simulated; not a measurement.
{"material": "amorphous Nb₆₅Ti₃₅ oxide", "family": "optical oxide films and glasses", "design": {"base": "Ti", "second": "Nb", "second_percent": 65, "third": null, "third_percent": 0, "fourth": null, "fourth_percent": 0}, "nominal_atomic_percent": {"Nb": 19.55, "O": 69.92, "Ti": 10.53}, "method": "One cell of this glass, which learned potentials quenched from the melt and DFT then relaxed. One cell's values scatter about the glass's. Springs kept the hot anions from pairing. So fast a quench leaves more disorder than a real glass has, and the composition may really crystallise or unmix. VASP then calculated the cells in r²SCAN+rVV10 at one k-point, without spin. A cell counts as relaxed if no force is over 0.15 eV/Å. A learned potential proposes how the ions follow a strain or a field, and directions in which it slides are pinned. That can leave one cell's modulus a fifth too high. The moduli are Voigt's averages, an upper bound. Neighbours are counted within 1.32 times the cation's usual distance to its three nearest anions, and their means are over the cations. The mean bond length averages each kind of bond's median. The formation energy is from the elements' crystals and molecules, whose runs had their own cutoff and k-meshes, with no correction. The electrons' responses are plain r²SCAN's. The spectrum is of independent electrons on a finer mesh, with the empty bands raised by HSE06's shift. Tauc's line is fitted where α is 30,000 to 200,000 per cm, and no gap is given where it ends well below the cells' lowest transitions. The index is at 633 nm, from ε∞ in a finite field, with that spectrum's dispersion.", "check_against_measurements": {"summary": "Against measurements on dense films and bulk glasses of oxides and oxynitrides, this method's mean error, and its root-mean-square error in a change, were: density 1% low and 5% (45 cases); Young's modulus 18% low and 21% (29 cases); index 1% high and 3% (34 cases); dielectric constant κ 3% low and 37% (76 cases); Tauc gap 13% low and 23% (31 cases, and 1 with no value). Over amorphous materials of all sorts, they were 1% high and 2% for 50 bond lengths, and 1% high and 13% for 53 coordination numbers. No formation energy or thermal conductivity was compared.", "properties": {"density": {"bar": "met", "least_change_taken_as_resolved": "12%"}, "Young's modulus": {"bar": "missed, with an error in a change of 21% (23% among films), against a bar of 11% and 64% for predicting no change", "least_change_taken_as_resolved": "26%"}, "refractive index": {"bar": "missed, with an error in a change of 4.1% among films, against a bar of 3.5% and 19% for predicting no change", "least_change_taken_as_resolved": "7%"}, "dielectric constant κ": {"bar": "missed, with an error in a change of 37% (45% among films), against a bar of 15% and 90% for predicting no change", "least_change_taken_as_resolved": "57%"}, "Tauc gap": {"bar": "missed, with an error in a change of 23%, against a bar of 9% and 39% for predicting no change", "least_change_taken_as_resolved": "26%"}, "mean bond length": {"bar": "missed, with an error in a change of 2.7% among films, against a bar of 2% and 22% for predicting no change", "least_change_taken_as_resolved": "4%"}, "mean coordination number": {"bar": "missed, with an error in a change of 13% (15% among films), against a bar of 10% and 69% for predicting no change", "least_change_taken_as_resolved": "17%"}}}, "atoms_in_the_cell": {"Nb": 20, "O": 72, "Ti": 11}, "density_g_per_cm3": 4.266, "youngs_modulus_gpa": 85.76, "mean_coordination": 5.71, "mean_bond_length_angstrom": 1.967, "formation_energy_ev_per_atom": -2.984, "static_dielectric_constant": 31.528, "refractive_index": 2.281, "tauc_gap_ev": 4.011, "bulk_modulus_gpa": 70.825, "shear_modulus_gpa": 33.031, "electronic_dielectric_constant": 4.903, "hse06_gap_between_levels_at_gamma_ev": 4.043, "failures": [], "structure_from_the_learned_potential": {"cubic_cell_side_angstrom": 11.132, "positions_angstrom": {"Nb": [[4.568, 0.951, 2.379], [7.709, 1.023, 1.382], [5.391, 8.495, 2.92], [3.434, 0.793, 8.451], [8.209, 2.138, 9.229], [10.058, 8.42, 6.902], [2.562, 9.126, 6.258], [10.355, 1.492, 4.416], [1.62, 3.254, 2.077], [2.253, 4.733, 9.9], [9.985, 6.858, 10.935], [5.233, 3.973, 8.51], [6.852, 10.533, 8.343], [4.343, 2.656, 5.544], [9.732, 9.99, 10.062], [7.32, 2.922, 3.937], [10.127, 5.11, 8.368], [1.777, 10.943, 0.503], [0.356, 9.296, 3.447], [1.933, 5.714, 4.543]], "O": [[8.293, 7.899, 6.554], [6.717, 1.563, 4.993], [5.282, 10.331, 3.37], [10.351, 3.839, 6.931], [2.938, 0.344, 10.224], [3.271, 8.114, 8.048], [1.443, 6.429, 9.141], [3.769, 8.021, 2.088], [5.224, 10.988, 8.932], [5.585, 4.022, 6.63], [9.105, 6.309, 1.331], [6.358, 2.288, 2.368], [3.844, 5.624, 5.322], [5.335, 3.728, 4.161], [6.999, 8.863, 4.484], [6.253, 5.521, 8.914], [4.164, 1.272, 4.267], [4.432, 8.566, 5.783], [0.835, 4.009, 8.688], [7.967, 11.008, 9.839], [6.339, 2.82, 9.42], [5.679, 6.761, 3.76], [2.736, 3.286, 5.592], [0.049, 4.609, 2.258], [10.9, 11.003, 3.403], [1.084, 7.077, 3.423], [7.518, 4.757, 4.63], [10.857, 8.344, 9.733], [8.835, 6.658, 9.176], [9.611, 6.112, 4.184], [9.865, 8.471, 2.674], [2.184, 7.162, 5.989], [3.632, 5.393, 8.161], [5.974, 0.427, 0.986], [0.421, 7.024, 0.906], [2.875, 6.097, 0.102], [1.576, 3.79, 0.244], [1.178, 1.34, 1.192], [1.246, 9.398, 1.76], [6.717, 8.452, 1.662], [2.333, 8.753, 10.688], [3.359, 10.91, 1.646], [9.2, 3.051, 4.847], [1.786, 1.585, 8.164], [10.575, 8.875, 5.23], [8.726, 3.875, 8.962], [8.71, 1.93, 2.84], [0.474, 4.932, 5.136], [4.454, 2.103, 7.514], [8.353, 2.12, 0.028], [8.941, 0.138, 5.093], [8.798, 8.555, 11.074], [8.452, 5.413, 6.981], [9.139, 10.753, 0.831], [10.494, 5.198, 10.272], [1.945, 9.602, 4.582], [2.517, 4.639, 3.066], [10.656, 6.655, 7.24], [0.583, 2.386, 3.462], [10.079, 1.628, 8.731], [5.883, 6.622, 6.555], [7.504, 1.162, 7.759], [6.517, 10.371, 6.38], [0.222, 10.783, 10.388], [3.697, 3.526, 9.702], [6.641, 8.545, 8.196], [7.805, 10.621, 2.794], [0.979, 9.103, 7.463], [3.214, 10.738, 7.041], [3.42, 2.405, 1.979], [9.374, 9.814, 8.137], [0.059, 1.454, 6.029]], "Ti": [[1.635, 8.15, 9.054], [2.313, 7.572, 0.966], [7.408, 6.648, 8.03], [5.725, 5.42, 4.944], [3.88, 6.67, 6.94], [6.307, 8.509, 6.109], [9.404, 4.857, 5.437], [10.537, 6.195, 2.593], [0.198, 2.364, 7.704], [7.326, 10.826, 4.654], [8.472, 9.202, 1.755]]}}, "structure_relaxed_by_dft": {"cubic_cell_side_angstrom": 11.125, "positions_angstrom": {"Nb": [[4.596, 0.997, 2.39], [7.723, 1.023, 1.375], [5.379, 8.51, 2.946], [3.46, 0.779, 8.457], [8.237, 2.116, 9.22], [10.046, 8.406, 6.932], [2.562, 9.119, 6.24], [10.317, 1.477, 4.4], [1.583, 3.234, 2.038], [2.241, 4.742, 9.857], [9.951, 6.861, 10.916], [5.225, 3.95, 8.511], [6.898, 10.508, 8.33], [4.323, 2.661, 5.551], [9.733, 10.003, 10.071], [7.309, 2.933, 3.946], [10.13, 5.086, 8.377], [1.815, 10.889, 0.53], [0.336, 9.252, 3.472], [1.933, 5.685, 4.539]], "O": [[8.286, 7.876, 6.526], [6.696, 1.596, 5.018], [5.327, 10.375, 3.39], [10.344, 3.822, 6.926], [2.932, 0.27, 10.186], [3.274, 8.126, 8.033], [1.464, 6.447, 9.09], [3.756, 8.026, 2.122], [5.252, 10.985, 8.884], [5.561, 4.052, 6.613], [9.072, 6.267, 1.308], [6.356, 2.287, 2.369], [3.839, 5.643, 5.324], [5.313, 3.742, 4.156], [7.008, 8.873, 4.45], [6.243, 5.502, 8.922], [4.15, 1.281, 4.283], [4.437, 8.566, 5.769], [0.839, 4.014, 8.654], [7.965, 11.041, 9.845], [6.371, 2.798, 9.385], [5.678, 6.802, 3.81], [2.715, 3.316, 5.617], [0.036, 4.596, 2.218], [10.869, 10.962, 3.422], [1.077, 7.062, 3.406], [7.505, 4.768, 4.622], [10.83, 8.335, 9.679], [8.813, 6.645, 9.191], [9.601, 6.095, 4.163], [9.844, 8.435, 2.676], [2.17, 7.168, 5.977], [3.624, 5.39, 8.169], [5.996, 0.451, 0.955], [0.378, 7.065, 0.913], [2.812, 6.095, 0.118], [1.585, 3.771, 0.211], [1.217, 1.32, 1.192], [1.255, 9.388, 1.787], [6.699, 8.458, 1.675], [2.314, 8.745, 10.715], [3.409, 10.915, 1.633], [9.169, 3.049, 4.874], [1.825, 1.622, 8.166], [10.577, 8.865, 5.255], [8.745, 3.882, 8.983], [8.7, 1.957, 2.848], [0.457, 4.933, 5.136], [4.457, 2.118, 7.507], [8.399, 2.113, 0.019], [8.886, 0.16, 5.079], [8.797, 8.563, 11.067], [8.425, 5.397, 6.98], [9.158, 10.732, 0.828], [10.58, 5.23, 10.258], [1.952, 9.582, 4.561], [2.485, 4.625, 3.049], [10.633, 6.632, 7.236], [0.52, 2.386, 3.427], [10.1, 1.609, 8.709], [5.877, 6.621, 6.567], [7.544, 1.133, 7.732], [6.524, 10.34, 6.364], [0.235, 10.764, 10.4], [3.699, 3.512, 9.696], [6.643, 8.515, 8.182], [7.827, 10.636, 2.774], [0.976, 9.099, 7.459], [3.184, 10.746, 7.038], [3.406, 2.403, 2.005], [9.297, 9.794, 8.141], [0.063, 1.435, 6.004]], "Ti": [[1.639, 8.17, 9.06], [2.281, 7.555, 1.013], [7.392, 6.622, 8.03], [5.725, 5.408, 4.957], [3.868, 6.672, 6.944], [6.328, 8.482, 6.086], [9.413, 4.858, 5.449], [10.509, 6.179, 2.57], [0.228, 2.34, 7.669], [7.265, 10.832, 4.637], [8.453, 9.186, 1.761]]}}, "run_times": ["melt and quench on the learned potential PET-MAD-S 1.6 (with VASP's single points, to correct its pressure), 5 runs (100 to 103 atoms): 4,369 to 9,290 s each on 4 vCPUs (AMD EPYC, Intel Xeon).", "r²SCAN+rVV10 relaxation in VASP, 6 runs (100 to 103 atoms): 605 to 2,819 s each on 16 vCPUs (AMD EPYC, Intel Xeon).", "r²SCAN response to a field in VASP, 4 runs (100 to 103 atoms): 2,321 to 4,018 s each on 16 vCPUs (AMD EPYC, Intel Xeon).", "r²SCAN response to a field in VASP (again, by damped steps, as the Born charges had missed their sum rule), 2 runs (103 atoms): 5,253 to 7,002 s each on 16 vCPUs (AMD EPYC).", "r²SCAN+rVV10 force constants in VASP, 4 runs (100 to 103 atoms): 694 to 1,014 s each on 16 vCPUs (AMD EPYC, Intel Xeon).", "r²SCAN+rVV10 elastic constants in VASP, 6 runs (100 to 103 atoms): 1,095 to 3,212 s each on 16 vCPUs (AMD EPYC, Intel Xeon).", "HSE06 levels in VASP, 4 runs (100 to 103 atoms): 288 to 528 s each on 16 vCPUs (AMD EPYC, Intel Xeon).", "r²SCAN optical spectrum in VASP, 4 runs (100 to 103 atoms): 753 to 1,361 s each on 16 vCPUs (AMD EPYC, Intel Xeon).", "melt and quench on the learned potential PET-MAD-S 1.6 (103 atoms): 4,792 s on 4 vCPUs (Intel Xeon).", "r²SCAN response to a field in VASP (again, by damped steps, as the Born charges had missed their sum rule), with no result: 7,841 s on 16 vCPUs (AMD EPYC)."]}